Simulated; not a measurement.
{"formula": "La(SO4)Cl", "space_group": "P2_1/c", "property": "refractive index and optical absorption", "method": {"name": "r²SCAN by independent particles, moved to HSE06's gap, without excitons, local fields, phonons or spin–orbit coupling", "program": "dft", "known_error": "In our tests on 54 crystals with direct gaps over 1.2 eV, it missed the refractive index measured below the gap by 3% on average, while Abbe numbers were about a quarter too high, and absorption near the edge was often only half the measured."}, "notes": ["r²SCAN misplaces the f levels of La, so the transitions from or to them are unreliable.", "The onsets share the error of HSE06's gap. In our tests on 19 crystals other than halides to which it gave over 6 eV, HSE06 missed the measured gap, mostly an edge of absorption, by 0.65 eV on average, and was usually too narrow.", "The remaining notes are on the crystal's structure and ground state.", "The gap in r²SCAN is typically 20 to 30% too narrow, by our tests."], "caution": "Some of these results are doubtful; see the notes after them.", "structure": {"cell": {"a": 6.779, "b": 8.196, "c": 8.654, "beta": 114.05}, "sites": [["La", "4e", 0.1185, 0.1939, 0.2284], ["S", "4e", 0.2763, 0.5823, 0.0647], ["Cl", "4e", 0.231, 0.0348, 0.9709], ["O", "4e", 0.1312, 0.6826, 0.1156], ["O", "4e", 0.1763, 0.5854, 0.8739], ["O", "4e", 0.2841, 0.089, 0.6175], ["O", "4e", 0.4921, 0.6529, 0.1274]], "relaxed_in": "r²SCAN", "starting_structure": "a calculated one from the Materials Project"}, "values": {"refractive_index_at_long_wavelengths": 1.74, "electronic_permittivity": 3.03, "refractive_index_at_589_nm": 1.76, "refractive_index_at_589_nm_by_polarisation": {"at 27° from a": 1.75, "at 51° from c": 1.75, "along b": 1.78}, "birefringence_at_long_wavelengths": 0.024, "birefringence_at_589_nm": 0.026, "abbe_number": 58, "onset_of_direct_absorption_at_1_per_μm_eV": 6.55, "onset_above_band_gap_eV": 0.04, "onset_of_direct_absorption_at_10_per_μm_eV": 6.73, "direct_absorption_at_589_nm_per_μm": 0, "efficiency_of_an_ideal_solar_cell_0.5_μm_thick_by_direct_absorption_percent": 0.0}, "ground_state": {"method": "r²SCAN", "program": "dft", "energy_above_hull_meV_per_atom": 0, "magnetic_order": "none"}, "notes_on_the_results": {"notes": ["Every transition is moved up by 1.62 eV, which makes the least direct gap 6.50 eV, as in HSE06. That is also its band gap.", "The transition across r²SCAN's least direct gap, at Γ, is weak: its Kane energy 2|p|²/m is 0.06 eV, as a mean over polarisations. That is summed over the 5 transitions within about 0.03 eV of the lowest. The first transition at that point whose mean Kane energy is 1 eV or more lies 2.39 eV higher.", "The polarisations' onsets lie close together: their spread, from where one reaches 1 per μm to where all do, is 0.05 eV.", "Up to 14 eV, the mean ε₂, smoothed, has peaks of 1.6 at 7.1 eV, 4.8 at 9.8 eV and 3.3 at 12.6 eV.", "Spin–orbit coupling, which is left out, narrows the band gap by 0.07 eV, and may move the onsets by as much."]}, "run_times": {"this_property": ["HSE06 single point with band energies (28 atoms, 20 k-points, bands at 9 k-points): 49 s on 16 vCPUs (AMD EPYC).", "r²SCAN single point with independent-particle optics, 2 runs (28 atoms, 48 k-points): 21 s (1 k-point for the optics, 104 empty bands) and 5.6 min (139 empty bands) on 16 vCPUs (AMD EPYC).", "Together these used 1.8 vCPU-hours."]}}